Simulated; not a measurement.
{"formula": "FeSi", "space_group": "Pm-3m", "property": "surface energy and work function", "of": {"face": "(1 1 1)", "termination": "half a plane of Fe, with Si at 0.79 Å beneath it as cut"}, "method": {"name": "r²SCAN on a slab", "program": "dft", "known_error": "In our r²SCAN tests, work functions were 0.2 eV too low on average and up to 0.7 (37 faces of 16 crystals), and five elements' mean surface energies within 21% of measurement; compounds' are untested."}, "notes": ["The slab has no spin, so any moment that Fe would take up at the face is left out.", "The surface stress is rough: in our test on one face of a metal, it went from 0.8 to 1.9 N/m with the mesh and the thickness.", "The cut leaves half of one plane on each side, and a face that ends in a whole plane can have very different values.", "The cut breaks 46.6 Fe–Si (2.36 Å) and 23.3 Fe–Fe (2.73 Å) bonds per nm², for the two new faces together.", "The slab is bare and stoichiometric. A learned potential (PET-OMat) chose its cut and starting positions, from which r²SCAN relaxed it. A reconstruction may have been missed, and no other thickness was tried.", "The remaining notes are on the crystal's structure and ground state.", "r²SCAN puts the magnetic metals Cr, Fe and Co too low in energy beside many of their compounds, so one that has been made can seem unstable, most of all where that element is among its competing phases."], "values": {"surface_energy_J_per_m2": 2.46, "work_function_eV": 4.52, "tensile_surface_stress_averaged_over_directions_N_per_m": 3.0, "outer_atoms_move_out_from_slab_middle_A": {"Fe": -0.22}}, "structure": {"cell": {"a": 2.727}, "sites": [["Fe", "1a", 0, 0, 0], ["Si", "1b", 0.5, 0.5, 0.5]], "relaxed_in": "r²SCAN", "starting_structure": "a calculated one from the Materials Cloud three-dimensional crystals database, as copied in the data set Massive Atomic Diversity", "slab": {"atoms": 40, "thickness_A": 15.7, "surface_cell": {"a": 3.86, "b": 6.68, "gamma": 90.0}}}, "ground_state": {"method": "r²SCAN", "program": "dft", "energy_above_hull_meV_per_atom": 7, "magnetic_order": "none"}, "notes_on_the_results": {"notes": ["Another cut of this face gives 2.51 J/m², as the mean of its two sides.", "The remaining notes are on the crystal's structure and ground state.", "The crystal lies 7 meV per atom above another structure of this formula, one from the Materials Project in space group P2_13."]}, "run_times": {"this_property": ["The learned potential PET-OMat, first guess at the structure, which DFT may not use (2 atoms): 5 s on 4 vCPUs (AMD EPYC).", "The learned potential PET-OMat, screening and relaxations of candidate slabs, 3 runs (at most 112 atoms): from 19 s (1 face) to 54 s (7 faces) on 16 vCPUs (Intel Xeon), summing to 1.8 min.", "r²SCAN relaxation in a fixed cell, 4 runs (cell with vacuum): from 14 s (16 atoms, 140 k-points, 4 steps) to 43 s (40 atoms, 60 k-points, 6 steps) on 16 vCPUs (AMD EPYC), summing to 87 s.", "r²SCAN single point, 4 runs (cell with vacuum): from 13 s (24 atoms, 225 k-points) to 45 s (40 atoms, 135 k-points) on 16 vCPUs (AMD EPYC), summing to 89 s.", "r²SCAN single point, 4 runs: from 7 s (4 atoms, 5,400 k-points) to 51 s (4 atoms, 5,670 k-points) on 4 vCPUs (AMD EPYC), summing to 96 s.", "Together these used 83 vCPU-minutes.", "These runs were for 4 cuts of its faces together."]}}